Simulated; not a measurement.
{"formula": "C10H8N8", "space_group": "P-1", "property": "band gap", "method": {"name": "HSE06, without phonons or spin–orbit coupling, but for the values that name the coupling", "program": "dft", "known_error": ""}, "notes": ["HSE06's band edges were sought on its k-mesh, at points where the ground state's bands lie at or near their edges, and where its own levels pointed to a narrower gap. So a place that symmetry doesn't fix is usually taken from those bands, and is only rough.", "Coordinates of k are in the reciprocal axes of the conventional cell."], "values": {"band_gap_eV": 3.65, "gap_type": "indirect, but nearly direct", "valence_top_at": "zone-boundary point k = (0.5, 0.5, 0.5)", "conduction_bottom_at": "near k = (0.25, 0.5, 0.5)", "least_direct_gap_eV": 3.66, "least_direct_gap_at": "zone-boundary point k = (0.5, 0.5, 0.5)", "band_gap_with_spin_orbit_eV": 3.65}, "structure": {"cell": {"a": 6.16, "b": 6.502, "c": 12.774, "alpha": 83.64, "beta": 80.08, "gamma": 72.21}, "sites": [["C", "2i", 0.0112, 0.2429, 0.4998], ["C", "2i", 0.0689, 0.2304, 0.9648], ["C", "2i", 0.1246, 0.1926, 0.5897], ["C", "2i", 0.1423, 0.2243, 0.3939], ["C", "2i", 0.2221, 0.7167, 0.3033], ["C", "2i", 0.2378, 0.2361, 0.1085], ["C", "2i", 0.2394, 0.2211, 0.2225], ["C", "2i", 0.2639, 0.2536, 0.8973], ["C", "2i", 0.3343, 0.6747, 0.3924], ["C", "2i", 0.4323, 0.2644, 0.0405], ["H", "2i", 0.078, 0.7822, 0.0677], ["H", "2i", 0.195, 0.7806, 0.7687], ["H", "2i", 0.2687, 0.7144, 0.6416], ["H", "2i", 0.2711, 0.258, 0.8118], ["H", "2i", 0.3109, 0.1283, 0.5811], ["H", "2i", 0.3184, 0.6969, 0.2235], ["H", "2i", 0.423, 0.7189, 0.9268], ["H", "2i", 0.5207, 0.6229, 0.3845], ["N", "2i", 0.008, 0.2152, 0.6876], ["N", "2i", 0.0541, 0.2498, 0.3006], ["N", "2i", 0.0541, 0.2207, 0.0705], ["N", "2i", 0.1758, 0.6886, 0.7135], ["N", "2i", 0.2193, 0.6923, 0.4907], ["N", "2i", 0.3708, 0.18, 0.3725], ["N", "2i", 0.4307, 0.1769, 0.2664], ["N", "2i", 0.4457, 0.2721, 0.9355]], "relaxed_in": "r²SCAN+rVV10", "starting_structure": "a measured one from the Crystallography Open Database"}, "ground_state": {"method": "r²SCAN+rVV10", "program": "dft", "energy_above_hull_meV_per_atom": 288, "band_gap_eV": 2.82, "magnetic_order": "none"}, "notes_on_the_results": {"notes": ["At their nearest, the two edges' k-points lie 0.27 Å⁻¹ apart.", "Spin–orbit coupling doesn't change the gap in r²SCAN on this structure, and so is taken not to change HSE06's.", "The remaining notes are on the crystal's structure and ground state.", "Its volume ends 6% smaller than in the measured structure from which it began. The calculation leaves out thermal and zero-point expansion."]}, "run_times": {"this_property": ["HSE06 single point with band energies (52 atoms, 24 k-points, bands at 5 k-points): 29 s on 32 vCPUs (Intel Xeon).", "r²SCAN single point, 2 runs (52 atoms): 6 s (24 k-points) and 22 s (96 k-points) on 16 vCPUs (AMD EPYC).", "r²SCAN single point with band energies, 3 runs (52 atoms, 24 k-points): from 8 s (bands at 15 k-points) to 26 s (bands at 114 k-points) on 16 vCPUs (AMD EPYC), summing to 47 s.", "r²SCAN+SOC single point with band energies (52 atoms, 24 k-points, with a search for the band edges over many further k-points): 20 s on 16 vCPUs (Intel Xeon).", "Together these used 41 vCPU-minutes.", "Of these, the runs added for a study of the band edges with spin–orbit coupling (methods run: r²SCAN, r²SCAN+SOC) used 25 vCPU-minutes.", "A calculation may also rest on runs that weren't added for it."]}}